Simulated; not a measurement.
{"formula": "V5Te4", "space_group": "C2/m", "property": "lattice thermal conductivity", "of": {"temperature_K": 600}, "method": {"name": "the phonons' Boltzmann equation with three-phonon, four-phonon and isotope scattering but none by electrons or spins, and wave-like tunnelling between branches, on forces from r²SCAN", "program": "The DFT code, phono3py 4.13 and FourPhonon 1.3, with our own scripts for the force constants", "known_error": "In our test of r²SCAN near 300 K on 44 crystals that are bonded in three dimensions, it lay typically 13% above single crystals' measured values and 50% above polycrystals', and one in ten was off by a factor of 2. None of those was a metal or a magnet, or held hydrogen."}, "notes": ["The conductivity is a mean over directions, for the perfect lattice as it is at 0 K, whether or not that survives to this temperature.", "The force constants were fitted to the forces in 78 randomly displaced supercells, without the long-range forces of Born charges, which need a gap.", "The forces are those of the antiferromagnetic state that was calculated, at 0 K. Heat that the spins carry is left out, and so is their scattering of phonons. That scattering would lower the lattice's part, above all where the spins are disordered.", "In r²SCAN the crystal has no gap, or one of under 0.1 eV. Heat that electrons carry, which is most of a good metal's, is left out, and so is their scattering of phonons. In our test, InAs, InSb and black phosphorus, whose calculated gaps are under 0.1 eV, came within 13% of their measured conductivities. Cu, TiC and θ-TaN came within 15% of the lattice's part in published calculations that have that scattering, but W was 4 times as high. Al was about 2 to 3.5 times as high as published even without it. TiN, HfN, TaC and NbC, which were checked for their high values, were 4 to 9 times as high as published lattice parts.", "The strongest bonds set the cubic forces' share, which says little of a loosely held atom.", "The carriers' medians are weighted by the heat that each mode carries, and that of the free path needn't be the product of the other two. These medians follow whichever modes still carry the heat, so more scattering can raise them.", "The carriers' speed along a direction is only its part that way, and the figures that name no direction are of the mean.", "Branches are counted from the lowest at each wavevector.", "The phonons' mesh has 1,050 wavevectors, and a listed mode's share of the heat is that of all its equivalent wavevectors together. The modes nearest Γ also stand for the longer waves that the mesh misses, so their shares, and those of the lowest frequencies, depend on the mesh.", "Tunnelling between branches is in the conductivity, and is left out of the shares of the heat and of the medians. Tunnelling isn't calculated again for any figure in grains, with one isotope or without four-phonon scattering.", "The grains' walls are taken to scatter every phonon.", "The heat capacity and the diffusivity too are the vibrations' alone.", "The supercells' electrons are smeared by 0.2 eV, which weakens any anomaly that comes from the Fermi surface.", "Wavevectors q are in the reciprocal axes of the conventional cell.", "The values leave out spin–orbit coupling.", "The remaining notes are on the crystal's structure and ground state.", "r²SCAN can give a metal moments that are too large, or that the real one lacks, and can choose the wrong order.", "r²SCAN's large moments on V made several metals' volumes over 5% too large in our tests."], "caution": "The crystal's structure or ground state is in some doubt; see the notes after the results.", "structure": {"cell": {"a": 13.619, "b": 4.086, "c": 9.483, "beta": 131.37}, "sites": [["V", "2a", 0, 0, 0], ["V", "4i", 0.3179, 0, 0.7072], ["V", "4i", 0.4165, 0, 0.0709], ["Te", "4i", 0.0662, 0, 0.3487], ["Te", "4i", 0.2642, 0, 0.1874]], "relaxed_in": "r²SCAN", "starting_structure": "a calculated one from the Materials Project"}, "values": {"conductivity_W_per_m_K": 3.2, "conductivity_by_axis_W_per_m_K": {"a": 2.0, "b": 5.3, "c": 2.1}, "principal_conductivities_W_per_m_K": [1.9, 2.5, 5.3], "isotopically_pure_conductivity_W_per_m_K": 3.3, "conductivity_in_100_nm_grains_W_per_m_K": 2.3, "lattice_thermal_diffusivity_mm2_per_s": 1.7, "isochoric_heat_capacity_MJ_per_m3_K": 1.86, "heat_carriers": {"median_free_path_nm": 28, "median_speed_km_per_s": 2.3, "median_lifetime_ps": 11, "percent_of_heat_capacity_that_carries_half_the_heat": 1.4}, "heat_carriers_along_the_best_direction": {"median_speed_km_per_s": 2.0, "median_lifetime_ps": 9.2, "percent_of_heat_capacity_that_carries_half_the_heat": 1.4}, "heat_carriers_along_the_worst_direction": {"median_speed_km_per_s": 1.5, "median_lifetime_ps": 14, "percent_of_heat_capacity_that_carries_half_the_heat": 0.45}, "frequency_below_which_heat_is_carried_cm-1": {"50%": 51, "90%": 92}, "percent_of_heat_by_frequency_cm-1": {"0 to 20": 12, "20 to 40": 24, "40 to 60": 27, "60 to 80": 20, "80 to 100": 9, "100 to 120": 3, "over 120": 5}, "percent_of_heat_by_branch": {"1": 32, "2": 25, "3": 30, "4": 4, "5": 1, "6": 1, "7 to 27": 7}, "modes_that_carry_the_most_heat": [{"branch": 1, "at": "q = (1/5, 0, −1/7)", "equivalent_wavevectors": 2, "frequency_cm-1": 12, "speed_km_per_s": 2.8, "lifetime_ps": 200, "percent_of_heat": 3.2}, {"branch": 3, "at": "q = (0, 1/15, 0)", "equivalent_wavevectors": 2, "frequency_cm-1": 25, "speed_km_per_s": 4.5, "lifetime_ps": 48, "percent_of_heat": 2.2}, {"branch": 3, "at": "q = (1/5, 1/15, 0)", "equivalent_wavevectors": 4, "frequency_cm-1": 35, "speed_km_per_s": 4.0, "lifetime_ps": 28, "percent_of_heat": 1.8}, {"branch": 3, "at": "q = (1/5, 0, 0)", "equivalent_wavevectors": 2, "frequency_cm-1": 25, "speed_km_per_s": 3.8, "lifetime_ps": 45, "percent_of_heat": 1.7}, {"branch": 3, "at": "q = (1/5, 1/15, −1/7)", "equivalent_wavevectors": 4, "frequency_cm-1": 31, "speed_km_per_s": 4.1, "lifetime_ps": 25, "percent_of_heat": 1.6}, {"branch": 3, "at": "q = (0, 1/15, 1/7)", "equivalent_wavevectors": 4, "frequency_cm-1": 35, "speed_km_per_s": 3.8, "lifetime_ps": 20, "percent_of_heat": 1.1}, {"branch": 1, "at": "q = (0, 0, 1/7)", "equivalent_wavevectors": 2, "frequency_cm-1": 12, "speed_km_per_s": 1.9, "lifetime_ps": 120, "percent_of_heat": 1.1}, {"branch": 3, "at": "q = (1/5, 0, −1/7)", "equivalent_wavevectors": 2, "frequency_cm-1": 20, "speed_km_per_s": 3.8, "lifetime_ps": 34, "percent_of_heat": 1.0}], "heat_capacity_weighted_anharmonic_linewidth_percent_of_frequency": 1.8, "cubic_forces_at_classical_thermal_displacements_percent_of_harmonic": 23, "four_phonon_percent_of_heat_carrying_phonons_scattering": 7, "tunnelling_percent_of_conductivity": 3}, "ground_state": {"method": "r²SCAN", "program": "dft", "energy_above_hull_meV_per_atom": 8, "magnetic_order": "antiferromagnetic"}, "notes_on_the_results": {"notes": ["The direction of the lowest principal value lies 16° from a.", "The conductivity would be 8% higher without four-phonon scattering, and 1% lower in the relaxation-time approximation.", "Our own correction for the longest sound waves, which phono3py's mesh samples poorly, gives 10% of the conductivity.", "A separate calculation of its harmonic spectrum, by frozen waves, found no imaginary mode at its own wavevectors.", "The remaining notes are on the crystal's structure and ground state.", "The crystal's relaxation began in space group I4/m with 9 atoms in the primitive cell, and didn't keep that symmetry.", "Learned potentials relaxed some other structures of this formula and put them higher, and DFT didn't calculate them, so one may still be lower.", "The ground state's bands, in r²SCAN, touch or overlap only slightly, and that functional can close a real gap."]}, "run_times": {"this_property": ["Drawing of randomly displaced supercells: 1 s on 4 vCPUs (Intel Xeon).", "r²SCAN single point, 78 runs (spin-polarised): from 3.8 min (54 atoms, 18 k-points) to 2.1 h (72 atoms, 24 k-points) on 16 vCPUs, summing to 46 h.", "r²SCAN single point, 4 runs (90 atoms, spin-polarised): from 23 min (24 k-points) to 43 min (32 k-points) on 32 vCPUs (AMD EPYC), summing to 2.2 h.", "phono3py and FourPhonon, phonon Boltzmann transport with three-phonon scattering and randomly sampled four-phonon processes, after a fit of force constants to given forces (9 atoms, 1,050 three-phonon q-points): 3.2 min on 16 vCPUs (AMD EPYC).", "Together these used 805 vCPU-hours."]}}